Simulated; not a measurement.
{"material": "amorphous SiO₂/largely crystalline HfO₂ with an oxide layer of 75% Sr and 25% Te", "family": "dipole layers between amorphous silica and largely crystalline hafnia", "design": {"dopant": "Te", "codopant": "Sr", "share": 75}, "added_cations_1e14_per_cm2": {"Sr": 5.44, "Te": 1.81}, "method": "Learned potentials made this structure. NEP89 quenched the two films, and PET-MAD relaxed them, and then, with every mass set to 25 u, melted the middle of the stack at 5000 K, held it at 3200 K for 4.5 ps, cooled it to 1400 K in 9 ps and then to 100 K, and relaxed it. r²SCAN at 500 eV (PAW, Γ point, dipole correction) then relaxed it for up to 12 steps, towards 0.12 eV/Å. Atoms tagged 0 stayed where the potentials put them, and those tagged 2 moved as one body. The undoped stacks' and crystalline oxides' values were calculated beforehand in the DFT code, with the same PAW files. A threshold shift is the vacuum step of a blank, which is the same stack with a layer of HfO₂, less this stack's.", "check_against_measurements": "This method missed its check: for six elements, differences between mean shifts were 0.32 V off, where 0.25 was allowed and predicting no change gives 0.44. That supports a large change's direction, and not its size. The other quantities are unchecked. Measured with Sr alone, in other stacks: the most negative of five caps of unknown dose (Kirsch et al., Applied Physics Letters, 2008), whose shifts were 0.25 to 0.6 V in size (Sivasubramani et al., VLSI Symposium 2007). No measured shift was compared for Te.", "limits": "There is no silicon channel, gate metal or fixed charge, and the layer was put at the interface by hand. The potentials have no explicit long-range electrostatics. PET-MAD's energies favour large dipoles more than r²SCAN's do, so it probably exaggerates differences between layers. The slab's free faces can set its gap. The melt's height is fixed by an assumed volume for each oxide, which the added thickness mostly repeats.", "note": "This is one small glass. Its step scatters from glass to glass by 0.6 to 1.2 V, depending on the layer, so only the mean of many is a prediction. A state's shares are as the DFT code divides it among the atoms, and another division would give other shares.", "zero_of_the_shifts": "The blank only adds HfO₂ to HfO₂, which should shift nothing, yet its vacuum step lies 0.26 ± 0.05 V from that of the stack with no layer, for an unknown cause. So the zero of these shifts is unsure by about that much, and those from the blank were mostly more negative than the measured ones.", "threshold_shift_of_all_cells_V": {"mean": -1.175, "standard_error": 0.09, "cells": 128, "mean_from_the_stack_with_no_layer": -0.911}, "r2SCAN": {"vacuum_step_hafnia_less_silica_eV": -0.365, "slab_gap_eV": 3.853, "highest_filled_state_shares": {"Si": 0.01, "O": 0.75, "Hf": 0.02, "Sr": 0.02, "Te": 0.21}, "lowest_empty_state_shares": {"Si": 0.04, "O": 0.52, "Hf": 0.17, "Sr": 0.06, "Te": 0.2}, "threshold_shift_V": -1.251, "largest_force_left_eV_per_angstrom": 0.108, "dopants": {"Sr": {"effective_coordination_number": 4.7, "oxygen_bond_angstrom": 2.474, "share_of_its_oxygens_on_Si": 0.43, "share_of_its_oxygens_on_Hf": 0.48}, "Te": {"effective_coordination_number": 3.5, "oxygen_bond_angstrom": 1.954, "share_of_its_oxygens_on_Si": 0.0, "share_of_its_oxygens_on_Hf": 0.75}}, "Si_O_Si_bridges": 45, "oxygens_on_one_Si": 6, "O_O_bonds": 0}, "structure_from_the_learned_potentials": {"cell_angstrom": [10.5, 10.5, 29.0], "elements": "Si O Si O O O O O O Si O O O O Si Si O Si O Si O O O O Si O Si Si O O Si O O Si Si Si O O O Si O Si O O O Si Si Si Si O O O O O O O O O O O Si Si O O Si O O Si O O O O Hf O O O O O O O O O O O Hf Hf Hf O Hf O O O O O Hf Hf O O Hf O Hf O O O Hf O O O O Hf Hf O O Hf O O O O Hf Hf O O Hf Hf O O Hf O O Hf O O O Hf Hf O O O Hf O Hf O Hf O Sr Sr O Sr O O Sr O Sr O Sr O Te O Te O O O", "tags": "111010101100101011100001100001100000100110101101111001101110001000011100111121222112111212221112212122221211222122212111211211122111122112212222111111111111111111", "positions_angstrom": [[4.114, 9.798, 11.483], [10.446, 1.269, 10.252], [1.061, 6.578, 13.324], [9.895, 1.526, 6.01], [6.306, 2.935, 12.503], [2.95, 8.216, 5.288], [1.79, 7.586, 14.338], [3.954, 6.67, 8.713], [8.681, 2.192, 12.009], [10.263, 1.744, 11.839], [7.539, 0.433, 5.242], [5.524, 9.154, 5.213], [10.0, 6.722, 13.693], [8.316, 4.594, 7.654], [6.794, 8.755, 10.52], [4.426, 3.384, 8.536], [3.241, 3.194, 12.384], [7.224, 4.438, 8.829], [2.225, 2.395, 10.113], [0.412, 2.685, 6.553], [1.203, 8.597, 7.2], [1.874, 0.763, 8.178], [1.94, 2.366, 6.137], [7.277, 5.842, 9.641], [8.149, 6.089, 10.964], [10.326, 4.081, 5.988], [7.068, 9.426, 5.684], [8.041, 10.284, 8.283], [0.317, 2.795, 8.182], [5.94, 8.072, 9.38], [1.827, 3.477, 13.222], [9.375, 7.399, 7.234], [2.1, 6.208, 6.783], [9.219, 7.242, 5.616], [4.06, 9.236, 5.943], [2.875, 1.327, 6.988], [0.598, 3.084, 12.201], [3.12, 4.274, 8.208], [8.546, 5.795, 5.291], [7.552, 3.329, 11.614], [5.786, 9.43, 11.6], [1.636, 7.568, 6.01], [7.764, 7.686, 11.329], [5.764, 4.244, 8.183], [7.544, 3.319, 9.97], [3.548, 2.4, 11.032], [8.265, 1.59, 6.119], [4.402, 8.192, 8.922], [0.558, 6.785, 10.337], [4.639, 3.144, 10.11], [7.706, 9.942, 9.849], [0.289, 7.352, 5.083], [3.415, 0.221, 5.944], [9.714, 5.965, 10.649], [3.639, 8.993, 10.13], [9.588, 9.929, 7.947], [7.828, 4.93, 12.051], [4.14, 0.902, 11.229], [0.175, 0.493, 12.721], [7.849, 1.303, 7.698], [10.303, 8.498, 7.997], [2.657, 5.803, 8.257], [1.506, 5.946, 9.372], [7.112, 9.356, 7.315], [8.732, 4.411, 6.11], [4.313, 8.902, 7.494], [8.168, 8.371, 5.082], [1.061, 1.773, 9.198], [1.215, 7.198, 11.752], [0.06, 8.142, 9.566], [4.19, 2.051, 7.634], [7.878, 3.098, 5.617], [4.106, 9.828, 18.404], [7.666, 5.378, 16.431], [0.762, 5.972, 20.319], [2.37, 5.968, 18.22], [0.695, 4.229, 23.917], [4.194, 0.604, 20.22], [4.196, 4.23, 23.917], [0.696, 9.479, 23.918], [9.448, 1.82, 21.908], [3.889, 10.318, 16.263], [7.352, 3.124, 19.235], [7.696, 9.478, 23.917], [6.515, 7.092, 16.558], [4.065, 4.67, 18.498], [5.888, 7.376, 19.769], [4.197, 9.478, 23.917], [2.419, 7.357, 19.726], [5.947, 9.795, 22.098], [5.945, 1.822, 21.908], [9.447, 9.795, 22.097], [7.806, 5.798, 20.203], [4.975, 3.727, 16.972], [0.737, 4.624, 18.811], [2.445, 8.328, 23.488], [4.193, 7.038, 23.855], [4.345, 3.177, 19.82], [9.447, 3.078, 23.49], [2.356, 3.487, 18.287], [4.197, 5.663, 22.387], [7.698, 4.229, 23.918], [7.699, 7.036, 23.858], [4.198, 1.788, 23.864], [9.314, 7.351, 19.876], [2.446, 4.547, 22.099], [4.179, 8.468, 20.03], [0.465, 8.454, 19.558], [9.447, 4.542, 22.095], [5.947, 3.078, 23.491], [9.447, 8.327, 23.489], [7.673, 0.805, 20.297], [0.696, 7.036, 23.862], [4.198, 0.416, 22.392], [2.441, 7.074, 21.904], [4.138, 5.94, 20.202], [0.697, 1.788, 23.863], [1.726, 5.098, 13.395], [7.963, 4.822, 18.334], [0.77, 10.072, 18.306], [2.448, 1.826, 21.909], [5.564, 8.417, 17.9], [9.387, 1.949, 19.686], [2.446, 3.08, 23.492], [2.495, 8.673, 18.138], [9.666, 6.116, 18.272], [2.427, 2.051, 19.822], [5.948, 4.546, 22.099], [5.947, 7.071, 21.906], [5.96, 1.827, 19.808], [9.594, 3.562, 18.243], [0.68, 3.18, 20.173], [8.481, 10.182, 14.332], [7.698, 0.413, 22.39], [0.696, 5.665, 22.388], [5.964, 5.909, 18.299], [5.298, 6.4, 15.268], [7.696, 1.786, 23.86], [0.698, 0.415, 22.391], [6.327, 8.977, 15.326], [7.699, 5.662, 22.388], [9.45, 7.071, 21.906], [5.946, 8.328, 23.487], [2.448, 9.799, 22.1], [0.074, 7.242, 16.13], [3.956, 8.3, 14.889], [7.655, 8.343, 19.688], [6.416, 0.714, 13.272], [0.729, 0.692, 20.259], [0.414, 9.599, 16.436], [6.172, 4.259, 14.709], [8.385, 8.145, 16.549], [1.605, 0.274, 14.672], [9.613, 0.718, 18.225], [9.662, 8.876, 12.641], [3.498, 9.552, 12.901], [7.829, 9.904, 16.07], [2.439, 0.768, 18.275], [4.323, 1.814, 16.424], [5.766, 1.804, 15.224], [5.377, 1.086, 17.947], [1.882, 2.609, 14.536]]}, "structure_after_r2SCAN": {"cell_angstrom": [10.5, 10.5, 29.0], "elements": "Si O Si O O O O O O Si O O O O Si Si O Si O Si O O O O Si O Si Si O O Si O O Si Si Si O O O Si O Si O O O Si Si Si Si O O O O O O O O O O O Si Si O O Si O O Si O O O O Hf O O O O O O O O O O O Hf Hf Hf O Hf O O O O O Hf Hf O O Hf O Hf O O O Hf O O O O Hf Hf O O Hf O O O O Hf Hf O O Hf Hf O O Hf O O Hf O O O Hf Hf O O O Hf O Hf O Hf O Sr Sr O Sr O O Sr O Sr O Sr O Te O Te O O O", "tags": "111010101100101011100001100001100000100110101101111001101110001000011100111121222112111212221112212122221211222122212111211211122111122112212222111111111111111111", "positions_angstrom": [[4.106, 9.832, 11.409], [10.443, 1.244, 10.241], [1.011, 6.513, 13.333], [9.895, 1.526, 6.01], [6.275, 2.86, 12.5], [2.95, 8.216, 5.288], [1.66, 7.562, 14.364], [3.954, 6.67, 8.713], [8.659, 2.172, 11.994], [10.231, 1.722, 11.823], [7.539, 0.433, 5.242], [5.524, 9.154, 5.213], [9.945, 6.574, 13.667], [8.316, 4.594, 7.654], [6.791, 8.75, 10.526], [4.426, 3.384, 8.536], [3.208, 3.082, 12.443], [7.222, 4.429, 8.833], [2.217, 2.399, 10.116], [0.412, 2.685, 6.553], [1.203, 8.597, 7.2], [1.874, 0.763, 8.178], [1.94, 2.366, 6.137], [7.268, 5.836, 9.631], [8.13, 6.066, 10.965], [10.326, 4.081, 5.988], [7.068, 9.426, 5.684], [8.041, 10.284, 8.283], [0.317, 2.795, 8.182], [5.95, 8.064, 9.377], [1.766, 3.442, 13.213], [9.375, 7.399, 7.234], [2.1, 6.208, 6.783], [9.219, 7.242, 5.616], [4.06, 9.236, 5.943], [2.875, 1.327, 6.988], [0.568, 3.07, 12.158], [3.12, 4.274, 8.208], [8.546, 5.795, 5.291], [7.515, 3.297, 11.619], [5.77, 9.432, 11.59], [1.636, 7.568, 6.01], [7.753, 7.667, 11.325], [5.764, 4.244, 8.183], [7.514, 3.301, 9.968], [3.545, 2.394, 11.033], [8.265, 1.59, 6.119], [4.416, 8.184, 8.912], [0.541, 6.758, 10.334], [4.598, 3.214, 10.128], [7.709, 9.929, 9.844], [0.289, 7.352, 5.083], [3.415, 0.221, 5.944], [9.692, 5.938, 10.63], [3.636, 9.003, 10.077], [9.588, 9.929, 7.947], [7.781, 4.902, 12.031], [4.197, 0.918, 11.1], [0.117, 0.482, 12.731], [7.849, 1.303, 7.698], [10.303, 8.498, 7.997], [2.657, 5.803, 8.257], [1.499, 5.932, 9.366], [7.112, 9.356, 7.315], [8.732, 4.411, 6.11], [4.313, 8.902, 7.494], [8.168, 8.371, 5.082], [1.059, 1.77, 9.202], [1.185, 7.151, 11.759], [0.056, 8.121, 9.561], [4.19, 2.051, 7.634], [7.878, 3.098, 5.617], [3.597, 9.632, 18.262], [7.173, 5.156, 16.371], [0.278, 5.76, 20.249], [1.85, 5.8, 18.119], [0.194, 4.048, 23.848], [3.683, 0.423, 20.123], [3.695, 4.048, 23.848], [0.195, 9.297, 23.848], [8.947, 1.639, 21.839], [3.406, 10.153, 16.177], [6.869, 2.929, 19.201], [7.195, 9.296, 23.848], [6.173, 6.991, 16.474], [3.58, 4.505, 18.434], [5.371, 7.194, 19.676], [3.696, 9.297, 23.848], [1.908, 7.167, 19.657], [5.446, 9.614, 22.028], [5.444, 1.641, 21.839], [8.946, 9.614, 22.028], [7.308, 5.604, 20.139], [4.526, 3.573, 16.913], [0.231, 4.406, 18.75], [1.945, 8.146, 23.419], [3.692, 6.857, 23.786], [3.87, 3.002, 19.735], [8.946, 2.897, 23.421], [1.883, 3.308, 18.236], [3.696, 5.482, 22.318], [7.198, 4.047, 23.849], [7.198, 6.855, 23.789], [3.697, 1.607, 23.795], [8.801, 7.121, 19.803], [1.945, 4.366, 22.03], [3.651, 8.289, 19.913], [-0.041, 8.243, 19.535], [8.946, 4.361, 22.026], [5.446, 2.896, 23.422], [8.946, 8.146, 23.42], [7.163, 0.609, 20.234], [0.196, 6.855, 23.792], [3.697, 0.235, 22.323], [1.94, 6.892, 21.835], [3.626, 5.763, 20.118], [0.196, 1.606, 23.794], [1.756, 5.069, 13.353], [7.461, 4.624, 18.256], [0.258, 9.905, 18.377], [1.947, 1.644, 21.84], [5.034, 8.219, 17.784], [8.831, 1.813, 19.641], [1.946, 2.898, 23.423], [1.924, 8.503, 18.035], [9.184, 5.883, 18.219], [1.958, 1.858, 19.744], [5.447, 4.364, 22.03], [5.446, 6.89, 21.836], [5.46, 1.628, 19.746], [9.09, 3.352, 18.168], [0.179, 2.963, 20.102], [8.446, 9.952, 14.274], [7.197, 0.232, 22.321], [0.195, 5.484, 22.319], [5.479, 5.736, 18.224], [5.022, 6.359, 15.109], [7.196, 1.605, 23.79], [0.197, 0.234, 22.322], [6.248, 8.89, 15.335], [7.198, 5.481, 22.319], [8.949, 6.889, 21.837], [5.446, 8.147, 23.418], [1.947, 9.618, 22.031], [0.006, 7.043, 16.208], [3.87, 8.36, 14.673], [7.161, 8.128, 19.534], [6.43, 0.63, 13.381], [0.283, 0.468, 20.206], [-0.301, 9.468, 16.435], [5.704, 4.152, 14.624], [8.171, 7.772, 16.486], [1.176, 0.337, 14.917], [9.124, 0.562, 18.229], [9.703, 8.796, 12.627], [3.383, 9.605, 12.764], [7.938, 9.616, 16.064], [1.896, 0.593, 18.165], [3.933, 1.689, 16.347], [5.343, 1.691, 15.138], [4.9, 0.904, 17.865], [1.689, 2.63, 14.563]]}, "run_times": ["melt and quench of 2 cells with the learned potential PET-MAD, 64 runs (162 atoms): 2,706 to 5,179 s each on 4 vCPUs (AMD EPYC, Intel Xeon).", "r²SCAN relaxation, 128 runs (162 atoms): 121 to 1,333 s each on 16 vCPUs (AMD EPYC, Intel Xeon).", "HSE06 single point, 4 runs (162 atoms): 609 to 1,243 s each on 16 vCPUs (AMD EPYC, Intel Xeon)."]}